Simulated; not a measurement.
{"material": "amorphous TiO₂", "defect": "O vacancy", "method": "These results are calculated by density functional theory, in the hybrid HSE06 unless a key names another functional. The film is modelled by 6 periodic cells, with no surface, which were chosen from 8 for a low energy and a wide gap. First the learned potential PET-MAD-S 1.6 quenched them from the melt at about 50 K/ps, with springs to keep hot anions from pairing. r²SCAN then aged each by keeping whichever of over 100 local disturbances lowered it, and r²SCAN+rVV10 relaxed it to zero stress. Plain r²SCAN then relaxed its atoms once more. Each site is a random O atom of a cell. The film only relaxes about the defect, and isn't melted or annealed with it. The search can move the defect by a bond or more, and to another place at each charge. Our plane-wave PAW DFT code relaxed each charge at fixed volume and spin, first in r²SCAN (500 eV) from distorted starts and from the neighbouring charges' structures, and then in HSE06 (450 eV) from the best of those, at Γ. Spin–orbit coupling and zero-point motion are left out. Charged cells have Kumagai and Oba's correction, and vertical levels that of Gake et al., both in our own code, with the film's dielectric constants from perturbation theory in r²SCAN, at Γ in one to three of its cells. A carrier that is trapped away from the defect gets a point charge of its own, even in a neutral cell. Where such a neutral has one pair and no spin, the defect's point charge is shifted by the dipole of the ions' moves. With a distant carrier the correction is rough, and can be off by more than the error stated below.", "known_error": "In our tests, mostly on vacancies, H and main-group guests in oxides and nitrides, a site's thermodynamic level in HSE06 moved by 0.05 eV in VASP at the same structures (root mean square), by 0.2 in a cell four times as large, and by 0.2 with 60% more starts, which moved a mean of six sites by 0.1. Most hardly moved, and a few by 1 eV or more. Those starts moved HSE06's vertical levels by 0.4 eV, and formation energies in both HSE06 and r²SCAN by 0.2, apart from two sites in Si₃N₄. Where we compared them, HSE06's gaps of such cells lay from about 1.5 eV under measured ones (SiO₂ and AlN) to about 1 over (Nb₂O₅), so whether a level near an edge is in a real film's gap isn't settled.", "check_against_measurements": "In HSE06, eleven vertical levels in amorphous oxides were 0.9 eV from measured absorption, photoemission and detrapping energies (root mean square), which misses our bar of 0.6, though an absorption also has the attraction that these leave out. The error in a change was 1.2 eV, against 2.1 for predicting none. HSE06's thermodynamic levels in two silicate glasses failed against redox potentials in melts: under 80% of pairs were in order, and changes were worse than predicting none. A melt compensates each charge and these cells don't, and the errors follow the defect's charge, by about 1 eV for each unit.", "definitions": "A level is the Fermi level at which two relaxed charges are equal in energy, whatever barrier lies between them. A vertical level keeps the atoms of its first charge, and has no attraction between electron and hole. Each method's edges are its own highest filled and lowest empty levels of the same cell with nothing added. They can be tail states, and they and the film's own traps can lie on the miscoordinated atoms that a fast quench leaves. U is the level at which a charge gains an electron less that at which it loses one. It is given only at sites where every carrier is on or beside the defect, so its mean needn't be the difference of the mean levels. A carrier counts as spread if under about half of it lies in a sphere of 15 atoms' volume. So small a cell can't hold a shallow, hydrogen-like state. A state with no unpaired electron is spin-restricted. Each method has its own state of each charge, which is the lowest that it found before any correction, except that one with a spread carrier has to be 0.7 eV lower to count, and one with a carrier trapped elsewhere 0.5 eV. Charges that weren't tried can be lower, as the film itself can trap further carriers. A bond is any contact within 0.45 Å of the covalent radii's sum that no third atom bridges at over 80°. But two cations, or two anions, that have two N or O neighbours in common count as bonded only if they share a filled orbital near the gap. Formation energies have the Fermi level at the method's own valence edge, and exchange atoms with O₂ molecules. They leave out what the glass itself gained, where undoing the defect shows a gain. That as first relaxed is of the vacancy where it was made, with no search. An atom's spin or share is that in its Voronoi cell. Where a state lists contacts between the film's cations, two that have an N or O neighbour in common appear only if they share a filled orbital near the gap. A real bond can be missing from that list.", "charges_tried": ["+2", "+1", "0", "−1", "−2"], "site": "8 of 12", "place_angstrom": [2.4, 7.18, 5.72], "bonds_of_the_O_that_was_there_in_r2scan": "Ti at 1.88, Ti at 1.94, Ti at 1.99 Å", "the_host_cells_atoms_by_number_of_bonds_in_r2scan": {"O": {"2": 16, "3": 46, "4": 10}, "Ti": {"5": 8, "6": 26, "7": 2}}, "structure_before_relaxing_made_from_the_r2scan_host": {"lattice_angstrom": [[10.793, -0.065, -0.27], [-0.067, 10.968, -0.284], [-0.276, -0.288, 10.715]], "positions_angstrom": {"O1": [7.68, 6.9, 1.8], "O2": [7.91, 8.21, 5.47], "O3": [10.62, 1.47, -0.19], "O4": [2.48, 8.18, 9.56], "O5": [7.06, 0.1, 5.81], "O6": [9.34, 9.24, 10.44], "O7": [0.48, 2.34, 2.52], "O8": [8.64, 2.74, 4.87], "O9": [9.69, 10.28, 5.7], "O10": [10.11, 0.92, 4.14], "O11": [2.57, 9.88, 7.36], "O12": [8.84, 8.46, 7.78], "O13": [8.07, 4.98, 10.7], "O14": [4.33, 8.24, 6.93], "O15": [4.32, 9.82, 9.29], "O16": [4.97, 2.05, 4.67], "O17": [9.86, 8.01, 3.84], "O18": [8.25, 10.81, 8.24], "O19": [2.88, 0.3, 4.16], "O20": [3.62, 3.24, 7.32], "O21": [2.43, 6.11, 8.13], "O22": [8.29, 9.58, 2.93], "O23": [10.29, 6.23, 5.7], "O24": [3.7, 8.66, 4.06], "O25": [3.19, 6.56, 1.28], "O26": [7.42, 1.4, 3.32], "O27": [0.3, 3.58, 5.52], "O28": [8.16, 3.48, 1.76], "O29": [2.38, 2.29, 10.95], "O30": [8.43, 4.74, 6.47], "O31": [6.6, 2.62, 6.76], "O32": [1.12, 6.57, 0.01], "O33": [5.7, 4.17, 8.3], "O34": [7.05, 7.51, 9.61], "O35": [1.03, 5.68, 3.93], "O36": [1.36, 1.11, 6.26], "O37": [6.39, 9.19, 7.71], "O38": [5.96, 7.65, 3.84], "O39": [5.81, 10.2, 2.46], "O40": [5.01, 2.38, 9.98], "O41": [9.69, 2.17, 7.36], "O42": [9.18, 0.67, 1.75], "O43": [7.97, 2.4, 9.58], "O44": [7.0, 10.34, -0.1], "O45": [4.77, 6.48, 9.31], "O46": [5.75, 0.61, 8.55], "O47": [2.72, 3.16, 4.46], "O48": [0.59, 8.34, 7.14], "O49": [8.39, 5.83, 3.86], "O50": [1.73, 4.38, 1.92], "O51": [5.93, 4.85, 0.42], "O52": [4.22, 0.58, 0.74], "O53": [0.42, 10.17, 2.49], "O54": [1.58, -0.3, 0.36], "O55": [0.13, 0.1, 8.54], "O56": [4.55, 3.57, 2.22], "O57": [5.46, 7.79, 1.02], "O58": [10.3, 5.99, 1.4], "O59": [1.02, 9.45, 4.84], "O60": [9.71, 6.04, 8.53], "O61": [3.93, 5.65, 4.1], "O62": [3.25, 9.34, 1.69], "O63": [4.84, 5.87, 6.65], "O64": [3.21, 4.57, 9.9], "O65": [4.19, 0.79, 6.79], "O66": [9.92, 4.03, 3.16], "O67": [1.45, 7.81, 3.03], "O68": [10.62, 3.69, 10.07], "O69": [6.11, 4.32, 4.86], "O70": [7.11, 6.44, 7.26], "O71": [6.73, 1.64, 0.95], "Ti72": [6.8, 1.71, 5.08], "Ti73": [9.37, 1.26, 8.88], "Ti74": [3.12, 1.49, 5.43], "Ti75": [2.88, 6.72, -0.52], "Ti76": [1.0, 2.9, 0.78], "Ti77": [0.69, 7.38, 4.84], "Ti78": [9.46, 4.66, 4.98], "Ti79": [4.55, 10.14, 7.52], "Ti80": [5.34, 11.38, 10.14], "Ti81": [0.75, 10.3, 6.89], "Ti82": [3.88, 4.9, 8.06], "Ti83": [4.17, 7.09, 5.09], "Ti84": [10.0, 9.93, 3.7], "Ti85": [7.85, 7.73, 3.62], "Ti86": [5.73, 7.37, 8.01], "Ti87": [4.15, 3.65, 0.41], "Ti88": [9.19, 2.19, 3.0], "Ti89": [4.51, 3.84, 3.96], "Ti90": [1.5, 6.31, 1.97], "Ti91": [8.02, 9.75, 6.44], "Ti92": [6.54, 4.63, 6.6], "Ti93": [3.15, 10.07, -0.01], "Ti94": [9.02, 6.75, 7.08], "Ti95": [10.62, 10.78, 0.53], "Ti96": [1.13, 3.84, 3.64], "Ti97": [7.22, 3.37, 0.14], "Ti98": [9.9, 5.3, 10.18], "Ti99": [4.94, 8.68, 2.54], "Ti100": [7.38, 0.04, 2.01], "Ti101": [5.18, 2.3, 7.91], "Ti102": [2.29, 7.95, 7.55], "Ti103": [6.54, 6.63, 0.21], "Ti104": [10.45, 1.89, 5.76], "Ti105": [2.18, 9.62, 3.31], "Ti106": [7.88, 9.18, 9.34], "Ti107": [8.73, 5.3, 2.02]}}, "gap_in_hse06_ev": 4.27, "gap_in_r2scan_ev": 3.01, "levels": [{"charges": "+2/+1", "above_valence_edge_in_hse06_ev": 3.87, "below_conduction_edge_in_hse06_ev": 0.4, "above_valence_edge_in_r2scan_ev": 2.79}, {"charges": "+1/0", "above_valence_edge_in_hse06_ev": 3.32, "below_conduction_edge_in_hse06_ev": 0.95, "above_valence_edge_in_r2scan_ev": 2.94, "notes_on_hse06": ["Here neither charge is the lowest anywhere in the gap.", "Here a carrier lies mainly on the film's atoms beyond the defect's first neighbours at charge 0, in a trap that the film has anyway or that the defect made, or the defect has moved."]}, {"charges": "0/−1", "above_valence_edge_in_hse06_ev": 3.56, "below_conduction_edge_in_hse06_ev": 0.71, "above_valence_edge_in_r2scan_ev": 2.95, "notes_on_hse06": ["Here a carrier lies mainly on the film's atoms beyond the defect's first neighbours at charge 0 and −1, in a trap that the film has anyway or that the defect made, or the defect has moved."]}, {"charges": "−1/−2", "above_valence_edge_in_hse06_ev": 3.71, "below_conduction_edge_in_hse06_ev": 0.56, "above_valence_edge_in_r2scan_ev": 3.1, "notes_on_hse06": ["Here a carrier lies mainly on the film's atoms beyond the defect's first neighbours at charge −1 and −2, in a trap that the film has anyway or that the defect made, or the defect has moved."]}, {"charges": "+2/0", "above_valence_edge_in_hse06_ev": 3.59, "below_conduction_edge_in_hse06_ev": 0.68, "above_valence_edge_in_r2scan_ev": 2.86, "notes_on_hse06": ["Here a carrier lies mainly on the film's atoms beyond the defect's first neighbours at charge 0, in a trap that the film has anyway or that the defect made, or the defect has moved."]}, {"charges": "+2/−1", "above_valence_edge_in_hse06_ev": 3.58, "below_conduction_edge_in_hse06_ev": 0.69, "above_valence_edge_in_r2scan_ev": 2.89, "notes_on_hse06": ["Here a carrier lies mainly on the film's atoms beyond the defect's first neighbours at charge −1, in a trap that the film has anyway or that the defect made, or the defect has moved."]}], "vertical_levels": [{"from_charge": "+1", "to_charge": "+2", "above_valence_edge_in_hse06_ev": 2.8, "below_conduction_edge_in_hse06_ev": 1.47}], "neutral_formation_energy_as_first_relaxed_in_hse06_ev": 4.29, "neutral_formation_energy_as_first_relaxed_in_r2scan_ev": 4.64, "states_in_hse06": [{"charge": "+2", "unpaired_electrons": 0, "lowest_of_the_charges_tried_at_fermi_levels": "below 3.58 eV", "formation_energy_in_hse06_ev": -3.33, "formation_energy_in_r2scan_ev": -1.37, "correction_included_in_hse06_ev": -0.02, "O_atoms_that_moved_over_1.2_angstrom_and_may_have_moved_the_defect": 1, "unpaired_electrons_tried_in_either_method": [0], "starts": {"HSE06": 1, "r²SCAN": 8}, "largest_force_ev_per_angstrom": 0.037, "relaxed_positions_of_atoms_that_moved_over_0.15_angstrom": {"O2": [7.54, 8.34, 5.13], "O6": [9.37, 9.33, 10.29], "O12": [8.75, 8.4, 7.58], "O14": [4.28, 8.2, 7.09], "O19": [3.07, -0.08, 4.29], "O20": [3.6, 3.24, 7.51], "O22": [8.41, 9.62, 2.83], "O24": [2.44, 7.23, 5.72], "O38": [4.86, 7.87, 3.98], "O39": [5.92, 10.05, 2.37], "O45": [4.91, 6.41, 9.31], "O47": [2.68, 2.93, 4.38], "O48": [0.66, 8.29, 7.01], "O61": [3.71, 5.35, 4.2], "O67": [1.68, 7.83, 3.22], "Ti74": [3.14, 1.29, 5.36], "Ti77": [0.71, 7.43, 5.01], "Ti83": [4.1, 6.74, 5.18], "Ti85": [8.15, 7.78, 3.52], "Ti89": [4.48, 3.67, 3.95], "Ti91": [7.91, 9.7, 6.34], "Ti99": [4.87, 8.64, 2.32], "Ti105": [1.91, 9.66, 3.16]}}, {"charge": "+1", "unpaired_electrons": 1, "carriers": "on or beside the defect", "formation_energy_in_hse06_ev": 0.54, "formation_energy_in_r2scan_ev": 1.41, "correction_included_in_hse06_ev": -0.03, "O_atoms_that_moved_over_1.2_angstrom_and_may_have_moved_the_defect": 1, "atoms_with_most_spin": [{"atom": "Ti102", "spin": 0.78, "from_where_the_vacancy_was_made_angstrom": 2.0, "bonds": "O at 1.96, O at 1.98, O at 2.03, O at 2.05, O at 2.09, O at 2.10 Å"}], "other_minima": [{"uncorrected_energy_over_this_in_hse06_ev": -0.39, "unpaired_electrons": 1, "carriers": "some trapped elsewhere in the film"}, {"uncorrected_energy_over_this_in_hse06_ev": 0.12, "unpaired_electrons": 1}], "unpaired_electrons_tried_in_either_method": [1], "starts": {"HSE06": 3, "r²SCAN": 20}, "largest_force_ev_per_angstrom": 0.038, "relaxed_positions_of_atoms_that_moved_over_0.15_angstrom": {"O2": [7.53, 8.35, 5.13], "O6": [9.36, 9.36, 10.27], "O9": [9.55, 10.25, 5.63], "O12": [8.76, 8.41, 7.57], "O19": [3.06, -0.06, 4.27], "O20": [3.59, 3.25, 7.55], "O22": [8.39, 9.62, 2.82], "O24": [2.43, 7.24, 5.69], "O25": [3.15, 6.65, 1.41], "O32": [1.1, 6.64, 0.15], "O38": [4.87, 7.87, 3.97], "O39": [5.91, 10.04, 2.36], "O45": [4.92, 6.42, 9.31], "O47": [2.68, 2.96, 4.4], "O48": [0.56, 8.34, 6.88], "O59": [0.91, 9.58, 4.79], "O61": [3.74, 5.38, 4.23], "O64": [3.27, 4.63, 10.07], "O67": [1.64, 7.87, 3.24], "Ti74": [3.13, 1.31, 5.36], "Ti77": [0.68, 7.49, 5.08], "Ti82": [3.91, 4.89, 8.24], "Ti83": [4.11, 6.78, 5.22], "Ti84": [9.94, 10.06, 3.75], "Ti85": [8.14, 7.79, 3.53], "Ti91": [7.9, 9.72, 6.34], "Ti95": [10.56, 10.88, 0.42], "Ti99": [4.86, 8.62, 2.32], "Ti105": [1.89, 9.68, 3.15]}}, {"charge": "0", "unpaired_electrons": 2, "carriers": "some trapped elsewhere in the film", "formation_energy_in_hse06_ev": 3.86, "formation_energy_in_r2scan_ev": 4.35, "correction_included_in_hse06_ev": 0.05, "O_atoms_that_moved_over_1.2_angstrom_and_may_have_moved_the_defect": 1, "atoms_with_most_spin": [{"atom": "Ti85", "spin": 0.85, "from_where_the_vacancy_was_made_angstrom": 5.5, "bonds": "O at 1.88, O at 1.92, O at 2.01, O at 2.05, O at 2.11 Å"}, {"atom": "Ti96", "spin": 0.78, "from_where_the_vacancy_was_made_angstrom": 4.2, "bonds": "O at 1.95, O at 1.98, O at 2.04, O at 2.04, O at 2.09, O at 2.09 Å"}], "other_minima": [{"uncorrected_energy_over_this_in_hse06_ev": 0.32, "unpaired_electrons": 0}, {"uncorrected_energy_over_this_in_hse06_ev": 0.49, "unpaired_electrons": 2}], "unpaired_electrons_tried_in_either_method": [0, 2], "starts": {"HSE06": 4, "r²SCAN": 27}, "largest_force_ev_per_angstrom": 0.036, "relaxed_positions_of_atoms_that_moved_over_0.15_angstrom": {"O2": [7.55, 8.34, 5.26], "O12": [8.74, 8.4, 7.65], "O19": [3.1, -0.1, 4.28], "O20": [3.61, 3.23, 7.5], "O22": [8.36, 9.7, 2.83], "O24": [2.36, 7.29, 5.72], "O38": [4.85, 7.84, 3.99], "O47": [2.73, 2.87, 4.42], "O61": [3.67, 5.34, 4.29], "O67": [1.66, 7.84, 3.1], "Ti74": [3.15, 1.26, 5.37], "Ti83": [4.03, 6.77, 5.23], "Ti85": [8.02, 7.74, 3.55], "Ti89": [4.47, 3.67, 3.98], "Ti95": [10.56, 10.9, 0.44], "Ti99": [4.86, 8.66, 2.35], "Ti105": [1.87, 9.67, 3.17]}}, {"charge": "−1", "unpaired_electrons": 3, "carriers": "some trapped elsewhere in the film", "lowest_of_the_charges_tried_at_fermi_levels": "above 3.58 eV and below 3.71 eV", "formation_energy_in_hse06_ev": 7.41, "formation_energy_in_r2scan_ev": 7.3, "correction_included_in_hse06_ev": 0.12, "O_atoms_that_moved_over_1.2_angstrom_and_may_have_moved_the_defect": 1, "atoms_with_most_spin": [{"atom": "Ti83", "spin": 0.87, "from_where_the_vacancy_was_made_angstrom": 1.9, "bonds": "O at 1.83, O at 1.98, O at 2.05, O at 2.14, O at 2.31, O at 2.40 Å"}, {"atom": "Ti82", "spin": 0.85, "from_where_the_vacancy_was_made_angstrom": 3.7, "bonds": "O at 1.94, O at 2.02, O at 2.05, O at 2.06, O at 2.10, O at 2.10 Å"}, {"atom": "Ti96", "spin": 0.7, "from_where_the_vacancy_was_made_angstrom": 4.2, "bonds": "O at 1.93, O at 1.97, O at 2.00, O at 2.04, O at 2.06, O at 2.10 Å"}], "other_minima": [{"uncorrected_energy_over_this_in_hse06_ev": 0.02, "unpaired_electrons": 1}, {"uncorrected_energy_over_this_in_hse06_ev": 0.17, "unpaired_electrons": 1}, {"uncorrected_energy_over_this_in_hse06_ev": 0.38, "unpaired_electrons": 3}], "unpaired_electrons_tried_in_either_method": [1, 3], "starts": {"HSE06": 4, "r²SCAN": 31}, "largest_force_ev_per_angstrom": 0.033, "relaxed_positions_of_atoms_that_moved_over_0.15_angstrom": {"O2": [7.8, 8.31, 5.39], "O4": [2.69, 8.12, 9.7], "O8": [8.77, 2.84, 4.86], "O11": [2.27, 7.21, 5.81], "O14": [4.22, 8.3, 7.11], "O15": [3.94, 10.18, 9.04], "O16": [4.97, 1.91, 4.86], "O19": [2.77, 0.36, 3.94], "O20": [3.98, 3.05, 7.47], "O21": [2.32, 6.04, 8.29], "O23": [10.32, 6.43, 5.78], "O27": [0.33, 3.75, 5.64], "O31": [6.78, 2.72, 6.75], "O33": [5.98, 4.33, 8.36], "O48": [1.17, 8.9, 7.55], "O52": [4.33, 0.46, 0.8], "O55": [0.12, 0.3, 8.47], "O64": [3.2, 4.56, 10.05], "O65": [3.78, 0.06, 6.56], "Ti74": [3.11, 1.31, 5.34], "Ti78": [9.57, 4.79, 4.94], "Ti79": [4.74, 10.21, 7.47], "Ti81": [0.6, 10.47, 6.8], "Ti101": [5.56, 2.54, 8.13], "Ti102": [2.47, 7.71, 7.62], "Ti104": [10.39, 2.06, 5.75]}}, {"charge": "−2", "unpaired_electrons": 2, "carriers": "some trapped elsewhere in the film", "lowest_of_the_charges_tried_at_fermi_levels": "above 3.71 eV", "formation_energy_in_hse06_ev": 11.13, "formation_energy_in_r2scan_ev": 10.41, "correction_included_in_hse06_ev": 0.27, "O_atoms_that_moved_over_1.2_angstrom_and_may_have_moved_the_defect": 1, "atoms_with_most_spin": [{"atom": "Ti83", "spin": 0.87, "from_where_the_vacancy_was_made_angstrom": 1.9, "bonds": "O at 1.83, O at 1.98, O at 2.06, O at 2.14, O at 2.28, O at 2.40 Å"}, {"atom": "Ti82", "spin": 0.85, "from_where_the_vacancy_was_made_angstrom": 3.7, "bonds": "O at 1.94, O at 2.02, O at 2.05, O at 2.06, O at 2.09, O at 2.10 Å"}, {"atom": "Ti96", "spin": -0.75, "from_where_the_vacancy_was_made_angstrom": 4.2, "bonds": "O at 1.94, O at 1.99, O at 2.01, O at 2.04, O at 2.07, O at 2.09 Å"}, {"atom": "Ti88", "spin": 0.7, "from_where_the_vacancy_was_made_angstrom": 6.7, "bonds": "O at 2.00, O at 2.03, O at 2.06, O at 2.08, O at 2.10, O at 2.10, O at 2.11 Å"}], "other_minima": [{"uncorrected_energy_over_this_in_hse06_ev": 0.15, "unpaired_electrons": 4}, {"uncorrected_energy_over_this_in_hse06_ev": 1.25, "unpaired_electrons": 0}], "unpaired_electrons_tried_in_either_method": [0, 2, 4], "starts": {"HSE06": 3, "r²SCAN": 32}, "largest_force_ev_per_angstrom": 0.041, "relaxed_positions_of_atoms_that_moved_over_0.15_angstrom": {"O2": [7.76, 8.34, 5.37], "O4": [2.69, 8.13, 9.7], "O8": [8.73, 2.86, 4.87], "O10": [10.03, 0.83, 4.23], "O11": [2.28, 7.21, 5.81], "O14": [4.22, 8.31, 7.11], "O15": [3.93, 10.2, 9.03], "O16": [4.97, 1.92, 4.88], "O19": [2.78, 0.36, 3.93], "O20": [3.98, 3.06, 7.49], "O21": [2.32, 6.04, 8.3], "O23": [10.31, 6.41, 5.77], "O27": [0.3, 3.77, 5.63], "O31": [6.78, 2.74, 6.77], "O33": [5.99, 4.35, 8.38], "O40": [5.1, 2.44, 10.12], "O48": [1.19, 8.91, 7.55], "O52": [4.36, 0.45, 0.81], "O55": [0.14, 0.31, 8.47], "O64": [3.2, 4.57, 10.06], "O65": [3.78, 0.07, 6.56], "Ti74": [3.1, 1.32, 5.33], "Ti79": [4.74, 10.22, 7.47], "Ti81": [0.61, 10.49, 6.79], "Ti101": [5.57, 2.55, 8.15], "Ti102": [2.47, 7.72, 7.61], "Ti104": [10.37, 2.05, 5.67]}}]}